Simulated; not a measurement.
{"formula": "Al2GeS4", "space_group": "Cccm", "property": "refractive index and optical absorption", "method": {"name": "r²SCAN by independent particles, moved to HSE06's gap, without excitons, local fields, phonons or spin–orbit coupling", "program": "dft", "known_error": "In our tests on 54 crystals with direct gaps over 1.2 eV, it missed the refractive index measured below the gap by 3% on average, while Abbe numbers were about a quarter too high, and absorption near the edge was often only half the measured."}, "notes": ["The onsets share the error of HSE06's gap. In our tests on 150 semiconductors to which it gave 1 to 4 eV, HSE06 missed the measured gap by 0.3 eV on average, and was up to about 1 eV too narrow in ionic ones.", "Coordinates of k are in the reciprocal axes of the conventional cell.", "The remaining notes are on the crystal's structure and ground state.", "The gap in r²SCAN is typically 20 to 30% too narrow, by our tests."], "values": {"refractive_index_at_long_wavelengths": 2.69, "electronic_permittivity": 7.24, "refractive_index_at_589_nm": 2.93, "refractive_index_at_589_nm_by_polarisation": {"along a": 2.78, "along b": 3.04, "along c": 2.97}, "birefringence_at_long_wavelengths": 0.16, "birefringence_at_589_nm": 0.259, "abbe_number": 8.3, "onset_of_direct_absorption_at_1_per_μm_eV": 3.17, "onset_above_band_gap_eV": 0.25, "onset_of_direct_absorption_at_10_per_μm_eV": 3.26, "direct_absorption_at_589_nm_per_μm": 0, "efficiency_of_an_ideal_solar_cell_0.5_μm_thick_by_direct_absorption_percent": 3.1}, "structure": {"cell": {"a": 5.944, "b": 9.948, "c": 9.92}, "sites": [["Al", "8l", 0.0016, 0.265, 0], ["Ge", "4a", 0, 0, 0.25], ["S", "8k", 0.25, 0.25, 0.1719], ["S", "8l", 0.2266, 0.9201, 0]], "relaxed_in": "r²SCAN", "starting_structure": "a guess, made by putting other elements into another crystal's structure, and relaxing or resizing it with learned potentials"}, "ground_state": {"method": "r²SCAN", "program": "dft", "energy_above_hull_meV_per_atom": 128, "magnetic_order": "none"}, "notes_on_the_results": {"notes": ["Every transition is moved up by 0.52 eV, which makes the least direct gap 2.92 eV, as in HSE06. That is also its band gap.", "The transition across r²SCAN's least direct gap, at the zone-boundary point k = (0, 1, 0), is forbidden or nearly so: its Kane energy 2|p|²/m is under 0.01 eV. The first transition at that point whose mean Kane energy is 1 eV or more lies 0.46 eV higher.", "Some polarisation reaches 1 per μm at 3.12 eV, and at 3.21 eV all of them do, a spread of 0.09 eV. By axis, it is first reached at 3.21 eV along a, 3.17 eV along b and 3.12 eV along c.", "Up to 10 eV, the mean ε₂, smoothed, has peaks of 13 at 4.2 eV and 9.0 at 7.3 eV.", "Sunlight (AM1.5G) offers 2.3 mA/cm² above the band gap of 2.92 eV, of which a film 500 nm thick on a mirror, with no reflection at its front, absorbs 1.3. With only the radiative loss of a perfect absorber with that gap, a film's efficiency would be 3.1%."]}, "run_times": {"this_property": ["HSE06 single point with band energies (14 atoms, 32 k-points, bands at 1 k-point): 18 s on 16 vCPUs (AMD EPYC).", "r²SCAN single point with independent-particle optics, 2 runs (14 atoms, 75 k-points): 12 s (1 k-point for the optics, 24 empty bands) and 3.6 min (56 empty bands) on 4 vCPUs (AMD EPYC).", "Together these used 20 vCPU-minutes."]}}